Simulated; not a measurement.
{"formula": "Sr2AuN", "space_group": "R-3m", "property": "band gap under pressure", "method": {"name": "r²SCAN, from cells of slightly less and more volume with the shape and atoms relaxed, at 0 K", "program": "dft", "known_error": "In our tests of r²SCAN on nine mostly stiff crystals without moments, the gap's dE/d ln V was on average 1.0 eV from the measured one and its dE/dP 7 meV per GPa, though a soft crystal's error per GPa can be many times that."}, "notes": ["The slopes leave out spin–orbit coupling, which can change them.", "The remaining notes are on the crystal's structure and ground state.", "With spin–orbit coupling a gap in r²SCAN is usually too narrow, so it needn't be nearer the real one than the gap without."], "caution": "Some of these results are doubtful; see the notes after them.", "structure": {"cell": {"a": 3.877, "c": 22.318}, "sites": [["Sr", "6c", 0, 0, 0.2273], ["Au", "3a", 0, 0, 0], ["N", "3b", 0, 0, 0.5]], "relaxed_in": "r²SCAN", "starting_structure": "a calculated one from the Alexandria database"}, "values": {"gap_slope_with_pressure_meV_per_GPa": null, "gap_slope_with_log_volume_eV": null, "least_direct_gap_slope_with_log_volume_eV": 1.57, "hydrostatic_bulk_modulus_GPa": 48.0}, "ground_state": {"method": "r²SCAN", "program": "dft", "energy_above_hull_meV_per_atom": 8, "band_gap_eV": 0.77, "band_gap_with_spin_orbit_eV": 0.66, "magnetic_order": "none"}, "notes_on_the_results": {"notes": ["With 2% less and more volume (steps of 0.02 in ln V), and the shape and atoms relaxed, the pressure changes by +1.00 and −0.92 GPa, which is a bulk modulus of 48.0 GPa. Each 1% of volume changes a by 0.35% and c by 0.30%.", "The r²SCAN gap changes by −31 meV when squeezed and by +11 meV when stretched. Those make no single slope, as the bottom of the conduction bands moves to another k-point when stretched. The squeezed side alone gives a dE/d ln V of 1.55 eV and the stretched side 0.55, and neither counts as a result.", "The least direct gap changes by −31 meV when squeezed and by +32 meV when stretched, so its dE/d ln V is 1.57 eV and its dE/dP is −32.8 meV per GPa.", "The remaining notes are on the crystal's structure and ground state.", "Another structure of this formula, a measured one (COD 1510242) in space group Cmcm, lies 5 meV per atom below the crystal.", "At its size, the gap in r²SCAN is typically 20 to 40% too narrow, by our tests, and can be under half the real one."]}, "run_times": {"this_property": ["r²SCAN relaxation in a fixed cell, 5 runs (4 atoms, 400 k-points): from 7 s (1 step) to 10 s (3 steps) on 4 vCPUs (AMD EPYC), summing to 45 s.", "r²SCAN single point with band energies, 3 runs (4 atoms, 256 k-points, bands at 46 k-points): 7 s each on 4 vCPUs (AMD EPYC), summing to 21 s.", "Together these used 4.4 vCPU-minutes."]}}